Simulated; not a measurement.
{"material": "amorphous Hf₅₄La₄₆ oxide", "family": "amorphous high-κ oxides", "design": {"base": "Hf", "second": "La", "second_percent": 46, "third": null, "third_percent": 0, "fourth": null, "fourth_percent": 0, "nitrogen": 0}, "nominal_atomic_percent": {"Hf": 19.49, "La": 16.61, "O": 63.9}, "method": "One cell of this glass, which learned potentials quenched from the melt and DFT then relaxed. One cell's values scatter about the glass's. Springs kept the hot anions from pairing. So fast a quench leaves more disorder than a real glass has, and the composition may really crystallise or unmix. VASP then calculated the cells in r²SCAN+rVV10 at one k-point, without spin. A cell counts as relaxed if no force is over 0.15 eV/Å. A learned potential proposes how the ions follow a strain or a field, and directions in which it slides are pinned. That can leave one cell's modulus a fifth too high. The moduli are Voigt's averages, an upper bound. Neighbours are counted within 1.32 times the cation's usual distance to its three nearest anions, and their means are over the cations. The mean bond length averages each kind of bond's median. The formation energy is from the elements' crystals and molecules, whose runs had their own cutoff and k-meshes, with no correction. The electrons' responses are plain r²SCAN's. The spectrum is of independent electrons on a finer mesh, with the empty bands raised by HSE06's shift. Tauc's line is fitted where α is 30,000 to 200,000 per cm, and no gap is given where it ends well below the cells' lowest transitions. The index is at 633 nm, from ε∞ in a finite field, with that spectrum's dispersion.", "check_against_measurements": {"summary": "Against measurements on dense films and bulk glasses of oxides and oxynitrides, this method's mean error, and its root-mean-square error in a change, were: density 1% low and 5% (45 cases); Young's modulus 18% low and 21% (29 cases); index 1% high and 3% (34 cases); dielectric constant κ 3% low and 37% (76 cases); Tauc gap 13% low and 23% (31 cases, and 1 with no value). Over amorphous materials of all sorts, they were 1% high and 2% for 50 bond lengths, and 1% high and 13% for 53 coordination numbers. No formation energy or thermal conductivity was compared.", "properties": {"density": {"bar": "met", "least_change_taken_as_resolved": "12%"}, "Young's modulus": {"bar": "missed, with an error in a change of 21% (23% among films), against a bar of 11% and 64% for predicting no change", "least_change_taken_as_resolved": "26%"}, "refractive index": {"bar": "missed, with an error in a change of 4.1% among films, against a bar of 3.5% and 19% for predicting no change", "least_change_taken_as_resolved": "7%"}, "dielectric constant κ": {"bar": "missed, with an error in a change of 37% (45% among films), against a bar of 15% and 90% for predicting no change", "least_change_taken_as_resolved": "57%"}, "Tauc gap": {"bar": "missed, with an error in a change of 23%, against a bar of 9% and 39% for predicting no change", "least_change_taken_as_resolved": "26%"}, "mean bond length": {"bar": "missed, with an error in a change of 2.7% among films, against a bar of 2% and 22% for predicting no change", "least_change_taken_as_resolved": "4%"}, "mean coordination number": {"bar": "missed, with an error in a change of 13% (15% among films), against a bar of 10% and 69% for predicting no change", "least_change_taken_as_resolved": "17%"}}}, "known_limit": "In the comparison with measurements, five of nine films with much La or Zr had a calculated κ of 1.6 to 1.8 times the measured one, though two of LaLuO₃ had a third too little. So a rise in κ that comes from adding either may not be real.", "atoms_in_the_cell": {"Hf": 19, "La": 16, "O": 62}, "density_g_per_cm3": 7.803, "youngs_modulus_gpa": 106.462, "mean_coordination": 6.514, "mean_bond_length_angstrom": 2.301, "formation_energy_ev_per_atom": -3.759, "bulk_modulus_gpa": 93.877, "shear_modulus_gpa": 40.604, "failures": [], "structure_from_the_learned_potential": {"cubic_cell_side_angstrom": 11.284, "positions_angstrom": {"Hf": [[2.039, 6.2, 0.324], [5.038, 8.522, 9.901], [0.015, 0.295, 8.753], [2.282, 5.987, 3.581], [8.152, 5.586, 5.381], [6.767, 9.507, 1.149], [8.732, 0.472, 1.737], [7.677, 3.336, 2.043], [6.586, 5.309, 8.538], [0.481, 5.664, 6.153], [1.09, 0.037, 2.715], [5.236, 0.84, 2.47], [10.353, 9.279, 11.18], [9.989, 10.955, 6.071], [1.747, 9.782, 5.496], [5.185, 2.746, 8.269], [8.023, 6.605, 0.495], [10.11, 6.192, 9.453], [10.226, 3.029, 7.567]], "La": [[4.625, 10.571, 7.124], [2.994, 2.503, 5.14], [7.844, 1.101, 9.465], [3.076, 0.169, 10.609], [10.605, 3.278, 0.123], [7.926, 8.689, 7.997], [4.34, 6.791, 6.301], [3.598, 8.795, 2.112], [10.732, 8.188, 3.202], [2.117, 3.905, 8.651], [10.671, 2.865, 4.076], [5.47, 5.561, 3.11], [4.694, 3.929, 0.002], [7.118, 2.136, 5.504], [7.066, 8.747, 4.349], [1.463, 8.213, 8.482]], "O": [[8.701, 9.481, 5.845], [2.776, 0.074, 5.801], [6.943, 8.159, 10.882], [9.487, 7.891, 1.14], [0.291, 9.818, 1.477], [2.135, 9.741, 3.506], [10.121, 1.774, 9.496], [3.49, 9.634, 9.127], [9.772, 5.418, 0.095], [8.94, 10.646, 11.231], [0.437, 10.008, 7.106], [0.589, 10.036, 9.981], [5.039, 1.386, 4.37], [6.116, 4.1, 6.917], [1.079, 7.258, 4.869], [9.699, 8.205, 9.602], [11.229, 10.475, 4.416], [7.541, 1.534, 3.025], [4.416, 1.934, 10.058], [5.834, 8.908, 6.271], [3.462, 2.495, 7.351], [8.006, 6.065, 9.792], [5.546, 7.075, 8.534], [10.651, 1.064, 2.05], [9.794, 4.406, 5.955], [8.369, 2.519, 7.568], [6.358, 6.501, 4.969], [6.213, 9.935, 8.964], [3.48, 7.317, 10.872], [4.842, 9.636, 0.317], [3.178, 0.365, 1.804], [11.123, 1.301, 6.987], [8.466, 2.205, 0.49], [3.398, 5.452, 1.828], [2.144, 6.016, 7.288], [5.495, 2.812, 1.871], [0.856, 3.711, 6.681], [0.843, 4.745, 4.19], [10.793, 4.286, 9.065], [1.334, 7.049, 2.028], [9.082, 6.943, 4.358], [9.21, 1.212, 5.12], [1.53, 1.394, 9.481], [1.993, 4.291, 11.044], [6.896, 5.014, 1.116], [3.86, 7.353, 3.875], [9.306, 10.865, 8.117], [7.92, 6.236, 7.254], [6.094, 1.143, 7.501], [6.625, 3.516, 9.635], [7.405, 4.145, 4.012], [8.311, 9.972, 2.551], [6.627, 0.254, 0.965], [1.372, 1.74, 3.699], [2.962, 8.684, 6.618], [10.832, 6.733, 7.575], [9.608, 3.759, 2.291], [3.659, 4.838, 4.629], [5.517, 10.053, 2.863], [4.428, 4.639, 9.01], [0.647, 6.827, 10.265], [6.656, 7.599, 2.095]]}}, "structure_relaxed_by_dft": {"cubic_cell_side_angstrom": 11.202, "positions_angstrom": {"Hf": [[1.946, 6.215, 0.282], [5.037, 8.362, 9.817], [10.648, 0.445, 9.246], [2.343, 5.905, 3.494], [8.273, 5.538, 5.391], [6.75, 9.315, 1.199], [8.908, 0.404, 1.634], [7.717, 3.252, 2.084], [6.777, 5.053, 8.2], [0.607, 5.546, 6.081], [1.137, 0.097, 2.676], [5.109, 0.722, 2.379], [10.542, 8.949, 11.002], [10.151, 10.936, 6.169], [1.812, 9.491, 5.308], [4.881, 2.661, 8.322], [8.056, 6.471, 0.432], [9.733, 6.167, 8.981], [9.983, 2.944, 7.268]], "La": [[4.519, 10.562, 7.088], [2.901, 2.438, 5.263], [7.254, 0.948, 9.781], [2.856, 0.144, 10.466], [10.451, 3.371, 11.162], [7.843, 8.83, 7.802], [4.272, 6.547, 6.351], [3.606, 8.616, 2.029], [10.629, 8.242, 3.167], [1.747, 3.529, 8.69], [10.643, 2.9, 3.866], [5.537, 5.505, 3.206], [4.786, 3.956, 0.104], [7.029, 2.123, 5.441], [7.05, 8.682, 4.355], [1.474, 8.195, 8.358]], "O": [[8.717, 9.691, 5.632], [2.822, 11.134, 5.509], [6.891, 7.998, 10.829], [9.424, 7.841, 1.134], [0.201, 9.855, 1.424], [1.98, 9.496, 3.293], [9.362, 2.075, 9.156], [3.496, 9.554, 9.075], [9.81, 5.589, 10.992], [9.357, 10.789, 10.885], [0.42, 9.627, 6.755], [0.641, 10.046, 9.748], [5.063, 1.338, 4.256], [5.325, 4.133, 6.983], [1.215, 7.169, 4.853], [9.463, 8.114, 9.472], [0.002, 10.643, 4.326], [8.111, 1.557, 3.166], [4.656, 1.565, 10.164], [5.924, 9.023, 6.278], [3.211, 1.842, 7.616], [7.783, 5.798, 9.745], [5.554, 6.83, 8.435], [10.739, 1.224, 1.943], [10.003, 4.53, 5.706], [7.999, 3.746, 7.028], [6.415, 6.386, 5.199], [6.192, 9.927, 9.005], [3.538, 7.213, 10.761], [4.863, 9.536, 0.304], [3.167, 0.296, 1.745], [11.182, 1.164, 7.46], [8.377, 2.135, 0.529], [3.427, 5.424, 1.722], [2.214, 5.693, 7.282], [5.637, 2.655, 1.878], [0.817, 3.417, 6.487], [0.968, 4.655, 4.12], [10.615, 4.328, 8.677], [1.337, 7.004, 2.026], [9.009, 6.983, 4.308], [9.376, 1.655, 5.698], [0.916, 1.607, 10.149], [1.453, 4.407, 10.972], [6.9, 4.944, 1.156], [3.926, 7.261, 3.865], [9.182, 10.752, 8.044], [8.28, 6.316, 7.34], [6.126, 1.25, 7.485], [6.452, 3.474, 9.482], [7.442, 4.115, 4.057], [8.377, 9.847, 2.46], [6.755, 0.175, 0.99], [1.503, 1.814, 3.635], [3.047, 8.576, 6.572], [10.946, 6.782, 7.437], [9.57, 3.989, 2.129], [3.7, 4.714, 4.535], [5.512, 9.949, 2.85], [3.83, 4.132, 9.328], [0.653, 7.382, 10.455], [6.587, 7.505, 2.176]]}}, "run_times": ["melt and quench on the learned potential PET-MAD-S 1.6 (with VASP's single points, to correct its pressure), 6 runs (97 atoms): 4,872 to 12,311 s each on 4 vCPUs (AMD EPYC, Intel Xeon).", "r²SCAN+rVV10 relaxation in VASP, 6 runs (97 atoms): 567 to 5,102 s each on 16 vCPUs (AMD EPYC, Intel Xeon).", "r²SCAN response to a field in VASP, 4 runs (97 atoms): 1,496 to 4,645 s each on 16 vCPUs (AMD EPYC, Intel Xeon).", "r²SCAN+rVV10 force constants in VASP, 4 runs (97 atoms): 1,140 to 1,672 s each on 16 vCPUs (AMD EPYC, Intel Xeon).", "r²SCAN+rVV10 elastic constants in VASP, 6 runs (97 atoms): 1,439 to 3,985 s each on 16 vCPUs (AMD EPYC, Intel Xeon).", "HSE06 levels in VASP, 4 runs (97 atoms): 322 to 660 s each on 16 vCPUs (AMD EPYC, Intel Xeon).", "r²SCAN optical spectrum in VASP, 4 runs (97 atoms): 1,257 to 1,383 s each on 16 vCPUs (AMD EPYC)."]}